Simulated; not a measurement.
{"formula": "Li5Fe3Sn2O10", "space_group": "P-1", "property": "effective masses", "method": {"name": "r²SCAN+U without spin–orbit coupling or phonons, as the bare bands' conductivity masses, averaged over each edge's carriers at 300 K", "program": "The DFT code and BoltzTraP2 26.3.1"}, "notes": ["A carrier's mass is the harmonic mean over directions.", "The distance to the next band is the least at one k-point, among the states within 0.1 eV of the edge.", "The moments are held in their order, which a real crystal may have lost at 300 K. Another order, even of nearly the same energy, can halve or double a heavy mass.", "Values are capped at 50 mₑ. A heavier mass is only rough, and the interpolation's noise can make it far too light.", "These masses can depend strongly on the U, and with the same U two codes differed by a quarter in one of our tests. Real carriers in such a crystal may hop as small polarons, which are left out.", "The remaining notes are on the crystal's structure and ground state.", "In our tests on oxides, the gap in r²SCAN with a U missed measured ones by 0.5 eV on average, and was about as often too wide as too narrow.", "r²SCAN+U can choose the wrong magnetic order, or give one to a crystal that really has none."], "caution": "Some of these results are doubtful; see the notes after them.", "values": {"electron_mass_mₑ": "over 50", "electron_masses_by_direction_mₑ": {"along a": 20, "at 17° from the normal to the ab plane": "over 50", "normal to the ac plane": "over 50"}, "electron_density_of_states_mass_mₑ": 18, "effective_density_of_conduction_states_at_300_K_per_cm3": 1.9e+21, "distance_to_the_next_conduction_band_of_its_spin_eV": 0.04, "hole_mass_mₑ": "over 50", "hole_masses_by_direction_mₑ": {"at 3° from a": 21, "at 7° from b": "over 50", "at 4° from the normal to the ab plane": "over 50"}, "hole_density_of_states_mass_mₑ": 24, "effective_density_of_valence_states_at_300_K_per_cm3": 3e+21, "distance_to_the_next_valence_band_of_its_spin_eV": 0.0}, "structure": {"cell": {"a": 5.147, "b": 5.294, "c": 7.991, "alpha": 71.97, "beta": 71.96, "gamma": 80.43}, "sites": [["Li", "1a", 0, 0, 0], ["Li", "2i", 0.4927, 0.9104, 0.7053], ["Li", "2i", 0.4959, 0.7386, 0.0859], ["Fe", "1h", 0.5, 0.5, 0.5], ["Fe", "2i", 0.0083, 0.809, 0.3912], ["Sn", "2i", 0.0069, 0.3979, 0.1982], ["O", "2i", 0.228, 0.6443, 0.9616], ["O", "2i", 0.2362, 0.0548, 0.1623], ["O", "2i", 0.239, 0.4359, 0.3612], ["O", "2i", 0.254, 0.8251, 0.5642], ["O", "2i", 0.2619, 0.2828, 0.7358]], "relaxed_in": "r²SCAN+U (U = 2.5 eV on Fe)", "starting_structure": "a calculated one from the Materials Project"}, "ground_state": {"method": "r²SCAN+U", "program": "dft", "energy_above_hull_meV_per_atom": 25, "magnetic_order": "antiferromagnetic"}, "notes_on_the_results": {"notes": ["Electrons: 19.5 mₑ along a, 540 at 17° from the normal to the ab plane and 6100 normal to the ac plane, with a harmonic mean of 56. Their density-of-states mass, with all bands and valleys, is 17.7 mₑ. At the edge's own wavevector, the next band of its spin lies 0.11 eV higher. Among the states within 0.1 eV of the edge, that vertical distance falls to about 0.04 eV.", "Holes: 20.7 mₑ at 3° from a, 190 at 7° from b and 860 at 4° from the normal to the ab plane, with a harmonic mean of 55. Their density-of-states mass, with all bands and valleys, is 24.4 mₑ. At the edge's own wavevector, the next band of its spin lies 0.34 eV lower. Among the states within 0.1 eV of the edge, that vertical distance falls to zero.", "The magnetic cell is twice as large as the crystal's primitive cell. That folds the bands, so the next band can be the same one, brought from another wavevector.", "The remaining notes are on the crystal's structure and ground state.", "The lowest calculated mixture of competing phases rests on the fitted energy of Fe, with which that metal's compounds are usually off by 0.1 eV for each of its atoms, and seldom by over 0.3. Alloys and other metal-rich compounds of Fe are left out in r²SCAN+U, and one of them might lower the mixture."], "on_the_method": {"known_error": "We have no test on magnets or on bands as narrow as its electrons' and holes', whose masses depend strongly on the functional and the U, and whose real carriers often hop as small polarons."}}, "run_times": {"this_property": ["r²SCAN+U single point with band energies, 6 runs (40 atoms, 120 k-points, spin-polarised): from 23 s (bands at 1 k-point) to 3.1 min (bands at 191 k-points) on 16 vCPUs, summing to 8.5 min.", "BoltzTraP2, band interpolation and Boltzmann transport (40 atoms, 10 bands, 408 irreducible k-points): 5 s on 4 vCPUs (AMD EPYC).", "Together these used 2.3 vCPU-hours."]}}